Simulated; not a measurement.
{"formula": "HoZn3", "space_group": "Pnma", "property": "electric field gradients and quadrupole couplings", "method": {"name": "r²SCAN", "program": "our DFT code", "known_error": "In our tests on 74 crystals, 83 quadrupole couplings of various elements lay typically 10% from the measured ones, and within 25% four times in five, though small ones can be far off."}, "notes": ["The gradients are for atoms at rest. Vzz is the tensor's principal value of largest size. A coupling is the size of eQVzz/h, for the isotope's tabulated quadrupole moment Q (Stone, IAEA, INDC(NDS)-0833, 2021). A site's number counts its element's sites in the structure's order.", "In our tests on five metals of lanthanides with 4f in the core, each relaxed in both codes, our DFT code's and VASP's gradients at atoms other than the lanthanide and Pt differed by up to a quarter, and small ones and their asymmetries by more.", "Any hyperfine field from the 4f moments of Ho is left out.", "The remaining notes are on the crystal's structure and ground state.", "Ho is calculated as trivalent, with its 4f electrons held in the core, so their moment and levels are left out. Its PAW file is pslibrary's, regenerated with an added f projector that was set by agreement with VASP."], "caution": "Some of these results are doubtful; see the notes after them.", "structure": {"cell": {"a": 6.62, "b": 4.308, "c": 9.925}, "sites": [["Ho", "4c", 0.2198, 0.25, 0.1615], ["Zn", "4c", 0.0831, 0.25, 0.8534], ["Zn", "4c", 0.2795, 0.25, 0.4563], ["Zn", "4c", 0.4624, 0.25, 0.895]], "relaxed_in": "r²SCAN", "starting_structure": "a measured one from the Crystallography Open Database"}, "values": {"sites": {"Ho": {"Vzz_1e21_V_per_m2": null}, "Zn1": {"Vzz_1e21_V_per_m2": 3.26, "asymmetry": 0.54, "Vzz_axis": "towards a neighbouring Zn", "isotope": "67Zn", "quadrupole_coupling_size_MHz": 9.61, "highest_NQR_line_MHz": 2.74}, "Zn2": {"Vzz_1e21_V_per_m2": 3.65, "asymmetry": 0.58, "Vzz_axis": "at 83° to its shortest bond (to Zn)", "isotope": "67Zn", "quadrupole_coupling_size_MHz": 10.8, "highest_NQR_line_MHz": 3.05}, "Zn3": {"Vzz_1e21_V_per_m2": -2.82, "asymmetry": 0.89, "Vzz_axis": "at 20° to its shortest bond (to Zn)", "isotope": "67Zn", "quadrupole_coupling_size_MHz": 8.33, "highest_NQR_line_MHz": 2.24}}}, "ground_state": {"method": "r²SCAN", "program": "our DFT code", "energy_above_hull_meV_per_atom": 0, "magnetic_order_without_4f_moments": "none"}, "notes_on_the_results": {"notes": ["In 10²¹ V/m², Vzz comes out as +5.77 (asymmetry 0.16) at Ho. That isn't given as a value, since the 4f electrons are frozen as a round shell, which leaves out their own gradient.", "Where the asymmetry is near 1, Vzz's sign and axis say little.", "The remaining notes are on the crystal's structure and ground state.", "Only estimates put some other structures of this formula higher, so one may still be lower. They rest partly on a stored DFT result in VASP's r²SCAN, shifted by a fit to the scale of our DFT code's r²SCAN, and partly on a structure that a learned potential relaxed, and DFT didn't."]}, "run_times": {"this_property": ["Our DFT code, r²SCAN single point with electric field gradients, 2 runs (16 atoms): 16 s (324 k-points) and 26 s (700 k-points) on 16 vCPUs (AMD EPYC)."]}}